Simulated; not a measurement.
{"formula": "C31H26N2O4S2", "space_group": "P1", "property": "effective masses", "method": {"name": "r²SCAN+rVV10 without spin–orbit coupling or phonons, as the bare bands' conductivity masses, averaged over each edge's carriers at 300 K", "program": "The DFT code and BoltzTraP2 26.3.1"}, "notes": ["A carrier's mass is the harmonic mean over directions.", "The distance to the next band is the least at one k-point, among the states within 0.1 eV of the edge.", "A density-of-states mass gives the effective density of states at 300 K, and can lie under the conductivity mass where a band isn't parabolic.", "Values are capped at 50 mₑ. A heavier mass is only rough, and the interpolation's noise can make it far too light.", "Coordinates of k are in the reciprocal axes of the conventional cell."], "caution": "Some of these results are doubtful; see the notes after them.", "structure": {"cell": {"a": 7.138, "b": 8.367, "c": 10.429, "alpha": 77.95, "beta": 87.24, "gamma": 88.21}, "sites": [["C", "1a", 0, 0, 0], ["C", "1a", 0.006, 0.8491, 0.0911], ["C", "1a", 0.0272, 0.5384, 0.7857], ["C", "1a", 0.0971, 0.3438, 0.6881], ["C", "1a", 0.1509, 0.3693, 0.4421], ["C", "1a", 0.1722, 0.1154, 0.5724], ["C", "1a", 0.2005, 0.4982, 0.7023], ["C", "1a", 0.2235, 0.2539, 0.3595], ["C", "1a", 0.2349, 0.1034, 0.4366], ["C", "1a", 0.3538, 0.1373, 0.1617], ["C", "1a", 0.3655, 0.987, 0.2392], ["C", "1a", 0.3793, 0.7403, 0.8995], ["C", "1a", 0.4133, 0.1235, 0.0254], ["C", "1a", 0.4366, 0.8706, 0.1575], ["C", "1a", 0.4905, 0.8909, 0.9133], ["C", "1a", 0.5554, 0.6856, 0.8262], ["C", "1a", 0.5762, 0.3967, 0.5045], ["C", "1a", 0.5798, 0.247, 0.5972], ["C", "1a", 0.6475, 0.4047, 0.3792], ["C", "1a", 0.6559, 0.1087, 0.5629], ["C", "1a", 0.6736, 0.7961, 0.891], ["C", "1a", 0.7251, 0.2631, 0.3401], ["C", "1a", 0.732, 0.1107, 0.4339], ["C", "1a", 0.7905, 0.2692, 0.211], ["C", "1a", 0.8079, 0.9688, 0.3962], ["C", "1a", 0.8199, 0.8122, 0.4961], ["C", "1a", 0.8609, 0.1294, 0.171], ["C", "1a", 0.8693, 0.9764, 0.2644], ["C", "1a", 0.9105, 0.4274, 0.7201], ["C", "1a", 0.9287, 0.1363, 0.0396], ["C", "1a", 0.943, 0.8375, 0.2187], ["H", "1a", -0.0167, 0.6662, 0.7727], ["H", "1a", 0.0443, 0.4885, 0.8901], ["H", "1a", 0.0516, 0.0065, 0.8995], ["H", "1a", 0.0612, 0.7407, 0.0597], ["H", "1a", 0.1319, 0.243, 0.7687], ["H", "1a", 0.2113, 0.5865, 0.6094], ["H", "1a", 0.2498, 0.7645, 0.8473], ["H", "1a", 0.3351, 0.4786, 0.7482], ["H", "1a", 0.3562, 0.6576, 0.9941], ["H", "1a", 0.4664, 0.9916, 0.8301], ["H", "1a", 0.5152, 0.5053, 0.5326], ["H", "1a", 0.5219, 0.2422, 0.6961], ["H", "1a", 0.549, 0.73, 0.7203], ["H", "1a", 0.5908, 0.5554, 0.8464], ["H", "1a", 0.6418, 0.5184, 0.3072], ["H", "1a", 0.6561, -0.0051, 0.6348], ["H", "1a", 0.6822, 0.7558, 0.5149], ["H", "1a", 0.7246, 0.7288, 0.9842], ["H", "1a", 0.7883, 0.8647, 0.8343], ["H", "1a", 0.7852, 0.3848, 0.1406], ["H", "1a", 0.8024, 0.3513, 0.7779], ["H", "1a", 0.8656, 0.8339, 0.5893], ["H", "1a", 0.8507, 0.4972, 0.6308], ["H", "1a", 0.9179, 0.724, 0.4656], ["H", "1a", 0.9225, 0.2533, 0.9716], ["H", "1a", 0.9517, 0.72, 0.2852], ["O", "1a", 0.1187, 0.5142, 0.4057], ["O", "1a", 0.1628, 0.0042, 0.6681], ["O", "1a", 0.4203, 0.2334, 0.9288], ["O", "1a", 0.4702, 0.726, 0.1947], ["N", "1a", 0.1265, 0.2787, 0.57], ["N", "1a", 0.4591, 0.9599, 0.0291], ["S", "1a", 0.2823, 0.3258, 0.1939], ["S", "1a", 0.3097, 0.9155, 0.405]], "relaxed_in": "r²SCAN+rVV10", "starting_structure": "a measured one from the Crystallography Open Database"}, "values": {"electron_mass_mₑ": 4.5, "electron_masses_by_direction_mₑ": {"along a": 1.5, "at 11° from b": "over 50", "at 11° from the normal to the ab plane": "over 50"}, "electron_density_of_states_mass_mₑ": 7.9, "effective_density_of_conduction_states_at_300_K_per_cm3": 5.6e+20, "conduction_bottom_at": "zone-boundary point k = (0, 0, 0.5)", "distance_to_the_next_conduction_band_eV": 0.74, "hole_mass_mₑ": 37, "hole_masses_by_direction_mₑ": {"along a": 17, "at 12° from b": "over 50", "at 11° from the normal to the ab plane": "over 50"}, "hole_density_of_states_mass_mₑ": 12, "effective_density_of_valence_states_at_300_K_per_cm3": 1.1e+21, "valence_top_at": "zone-boundary point k = (0.5, 0, 0)", "distance_to_the_next_valence_band_eV": 0.13}, "ground_state": {"method": "r²SCAN+rVV10", "program": "dft", "energy_above_hull_meV_per_atom": 215, "magnetic_order": "none"}, "notes_on_the_results": {"notes": ["Electrons, whose edge lies at the zone-boundary point k = (0, 0, 0.5): 1.50 mₑ along a, 390 at 11° from b and 700 at 11° from the normal to the ab plane, with a harmonic mean of 4.47. Their density-of-states mass, with all bands and valleys, is 7.88 mₑ. At the edge's own wavevector, the next band lies 0.89 eV higher. Among the states within 0.1 eV of the edge, that vertical distance falls to about 0.74 eV.", "Holes, whose edge lies at the zone-boundary point k = (0.5, 0, 0): 16.6 mₑ along a, 56 at 12° from b and 420 at 11° from the normal to the ab plane, with a harmonic mean of 37.1. Their density-of-states mass, with all bands and valleys, is 12.3 mₑ. At the edge's own wavevector, the next band lies 0.43 eV lower. Among the states within 0.1 eV of the edge, that vertical distance falls to about 0.13 eV.", "HSE06 puts the conduction bottom at zone-boundary point k = (0, 0.5, 0.5), so the electrons' masses may differ from these.", "HSE06 puts the valence top at zone-boundary point k = (0, 0.5, 0.5), so the holes' masses may differ from these.", "The remaining notes are on the crystal's structure and ground state.", "The crystal's relaxation moved far from the starting structure.", "In our tests on crystals of molecules, so narrow a gap in r²SCAN+rVV10 was typically 25 to 40% narrower than HSE06's, which may itself be too narrow."], "on_the_method": {"known_error": "We have no test on crystals of molecules or on bands as narrow as its electrons' and holes', whose masses depend strongly on the functional, and whose real carriers often hop as small polarons."}}, "run_times": {"this_property": ["r²SCAN+rVV10 single point with band energies, 6 runs (65 atoms, 18 k-points): from 17 s (bands at 1 k-point) to 1.8 min (bands at 320 k-points) on 16 vCPUs (AMD EPYC), summing to 5.3 min.", "BoltzTraP2, band interpolation and Boltzmann transport (65 atoms, 3 bands, 254 irreducible k-points): 3 s on 4 vCPUs (AMD EPYC).", "Together these used 85 vCPU-minutes."]}}